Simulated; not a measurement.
{"formula": "Cu2O", "space_group": "Pn-3m", "property": "a dopant's or impurity's charge states, levels and formation energy", "of": {"defect": "Li on Cu's site"}, "series": ["Guests on Cu's site in Cu2O (Pn-3m)", "Li on Cu's site in different crystals"], "results": {"r²SCAN": {"method": {"name": "r²SCAN supercell at one k-point, searched from several starting structures in PBEsol, corrected for its size, and set against HSE06's band edges, with the energies of the states that are stable or nearly so from a larger supercell of 120 atoms", "program": "VASP 6.6.1 for the supercells and the alignment of the band edges, and our DFT code for the host's permittivities, gap in HSE06 and competing phases, with our own scripts for the search, the relaxations and the size correction", "known_error": "As it's run here, against 16 measured levels of s and p elements on a site (12 in Si or Ge), this method was 0.09 eV off on average, or 7% of the gap (34% at worst), where guessing mid-gap is 31% off. That passed our mark. It gave no value for 2 more. The tests of the method as it's run here weren't blind: the calculation, and our rules for which values count, were refined after results on those cases had been seen, though nothing was fitted to them. Formation energies were checked only for 8 interstitial 3d metals in Si, and were 0.43 eV (16%) from measured ones on average, and mostly too low.", "formation_energies": "They are VASP's, all raised by 0.01 eV, which is our DFT code's difference from it on single points at a charge of 0, each with its own elements. That is because VASP's PAW files here are lighter."}, "values": {"host_band_gap_in_HSE06_eV": 2.03, "stable_charges": [0], "transition_levels": [], "formation_energy_with_fermi_level_at_valence_band_top_eV": {"0": 0.32}, "formation_energy_with_fermi_level_in_mid_gap_eV": 0.32, "growth_for_these_energies": {"favours_the_defect": "most", "chemical_potentials_from_elements_at_0_K_eV": {"Li": -2.42, "Cu": 0.0}, "in_equilibrium_with": ["the phases into which the crystal would decompose, in its place", "elemental Cu", "solid CuO from the Materials Project", "solid LiCu₂O₂ from the Materials Project"]}}, "bader_charges": {"method": "Bader's partition of r²SCAN's density in our DFT code, on VASP's structures and spins, in units of e. They are usually much smaller than formal charges.", "by_the_cell's_charge": {"0": {"guest": 0.89, "atom_that_it_replaces": 0.57, "nearest_neighbours": [{"element": "O", "count": 2, "mean_charge": -1.23, "in_the_perfect_crystal": -1.15}]}}}, "second_code": {"method": "Our DFT code repeated the stable states in r²SCAN as single points on VASP's structures and spins, with its own PAW files and its own energies of the elements. It then searched each for a lower electronic state, with the spin free and the atoms held. The structures, the band edges, any change in a larger supercell and any hydrogen-like estimate are taken from the first calculation, so those aren't checked.", "formation_energy_from_the_elements_in_mid_gap": {"VASP_eV": -2.12, "dft_eV": -2.1, "difference_as_percent": 0.6}, "search_by_charge": {"0": "It found no state more than 0.05 eV lower."}}}, "HSE06": {"method": {"name": "HSE06 supercell at one k-point, with the atoms relaxed from where r²SCAN left them after a search in PBEsol, and corrected for its size, with r²SCAN's changes of energy in a larger supercell of 120 atoms", "program": "Our DFT code, after the semilocal runs in VASP 6.6.1, with our own scripts for the search, the relaxations and the size correction", "known_error": "As it's run here, against 18 measured levels of s and p elements on a site (13 in Si or Ge), this method was 0.08 eV off on average, or 9% of the gap (36% at worst), and mostly too high, where guessing mid-gap is 32% off. That passed our mark. The tests of the method as it's run here weren't blind: the calculation, and our rules for which values count, were refined after results on those cases had been seen, though nothing was fitted to them."}, "values": {"host_band_gap_eV": 2.03, "stable_charges": [0], "transition_levels": []}}, "DD-RSH-CAM": {"method": {"name": "DD-RSH-CAM supercell at one k-point, with the atoms relaxed from where r²SCAN left them after a search in PBEsol, and corrected for its size, with r²SCAN's changes of energy in a larger supercell of 120 atoms", "program": "Our DFT code, after the semilocal runs in VASP 6.6.1, with our own scripts for the search, the relaxations and the size correction", "known_error": "As it's run here, against 16 measured levels of s and p elements on a site (13 in Si or Ge), this method was 0.10 eV off on average, or 10% of the gap (42% at worst), and mostly too high, where guessing mid-gap is 31% off. That passed our mark. It gave no value for 2 more. The tests of the method as it's run here weren't blind: the calculation, and our rules for which values count, were refined after results on those cases had been seen, though nothing was fitted to them."}, "values": {"host_band_gap_eV": 2.34, "stable_charges": [0], "transition_levels": []}}}, "agreement": "The functionals r²SCAN, HSE06 and DD-RSH-CAM agree that this defect stays neutral, with no donor or acceptor level. These results aren't independent: the hybrids start from r²SCAN's structures and spins, or from each other's, and try no other charge, and r²SCAN takes HSE06's band edges.", "formation_energy_from_the_elements_in_mid_gap": {"about": "The guest comes from its element at 0 K, and any atom that it replaces returns to its own, so no compound limits their chemical potentials. The Fermi level is in the middle of HSE06's gap, and each method has its own lowest charge there. The elements have r²SCAN's structures and magnetic orders in each method, but for weak moments and moves worth under 0.05 eV, and any change that r²SCAN found in a larger supercell is added in each. Unless it's noted otherwise, the r²SCAN and rev-vdW-DF2 values are VASP's, shifted by our DFT code's difference from it on single points in r²SCAN. The HSE06 value comes from the same code and supercells as its levels, with no dispersion forces. The rev-vdW-DF2 value comes from single points in VASP on r²SCAN's structures and spins, at each charge within 0.5 eV of the lowest in r²SCAN. HSE06's and rev-vdW-DF2's formation energies haven't been checked against measurements.", "r²SCAN": {"program": "VASP, shifted towards our DFT code", "charge": 0, "energy_eV": -2.1}, "HSE06": {"program": "our DFT code", "charge": 0, "energy_eV": -2.01, "by_charge_with_fermi_level_at_valence_band_top_eV": {"0": -2.01}}, "rev-vdW-DF2": {"program": "VASP, shifted towards our DFT code", "charge": 0, "energy_eV": -2.16}, "agreement": {"on_the_sign": "they agree", "spread_eV": 0.15, "spread_as_percent_of_the_mean_size": 7}}, "explaining_quantities": {"about": "These are for the first supercell, and the charges that came out stable, except those whose energy is only an estimate. Each functional relaxes from the last one's structure, and stops once it's predicted to gain under 8 meV more (16 in r²SCAN, after its first step), so distances may be a few hundredths of an Å off its own minimum, or still the last one's. One k-point can split bonds that should be equal, by as much as 6% for a soft centre in a narrow gap, and so a splitting of that size doesn't show a real distortion. A guest's move off its site may be false too. Orbitals are Kohn–Sham ones at the supercell's one k-point, which misses the band edges, and count from that functional's own valence-band top with no correction for the cell's charge, so they aren't transition levels. The nearest atoms needn't all be bonded.", "host_band_edges_on_r²SCAN's_structure_with_the_mean_potentials_aligned": {"r²SCAN": {"valence_band_top_eV": 0.0, "conduction_band_bottom_eV": 0.79}, "HSE06": {"valence_band_top_eV": -0.82, "conduction_band_bottom_eV": 1.21}}, "host_static_permittivity_in_r²SCAN_principal_values": [9.2, 9.2, 9.2], "r²SCAN": {"moments_and_shares": "within VASP's atomic spheres", "nearest_atoms_of_the_replaced_atom_Å": {"O": [1.84, 1.84]}, "by_charge": {"0": {"no_atom_moved_in_this_functional": true, "nearest_atoms_Å": {"O": [1.8, 1.8]}, "guest_off_its_site_Å": 0.01, "largest_move_of_a_host_atom_Å": 0.1, "the_cell's_moment_μB": 0, "highest_filled_orbital": {"eV": -0.13, "percent_on_the_guest": 0}, "lowest_empty_orbital": {"eV": 1.16, "percent_on_the_guest": 0}}}}, "HSE06": {"moments_and_shares": "Hirshfeld's and Voronoi's, in our DFT code", "nearest_atoms_of_the_replaced_atom_Å": {"O": [1.84, 1.84]}, "by_charge": {"0": {"nearest_atoms_Å": {"O": [1.79, 1.79]}, "guest_off_its_site_Å": 0.01, "largest_move_of_a_host_atom_Å": 0.07, "the_cell's_moment_μB": 0, "highest_filled_orbital": {"eV": -0.15, "percent_on_the_guest": 0}, "lowest_empty_orbital": {"eV": 2.42, "percent_on_the_guest": 1}}}}, "DD-RSH-CAM": {"moments_and_shares": "Hirshfeld's and Voronoi's, in our DFT code", "nearest_atoms_of_the_replaced_atom_Å": {"O": [1.84, 1.84]}, "by_charge": {"0": {"nearest_atoms_Å": {"O": [1.77, 1.77]}, "guest_off_its_site_Å": 0.01, "largest_move_of_a_host_atom_Å": 0.07, "the_cell's_moment_μB": 0, "highest_filled_orbital": {"eV": -0.12, "percent_on_the_guest": 0}, "lowest_empty_orbital": {"eV": 2.77, "percent_on_the_guest": 1}}}}}, "structure": {"host": {"relaxed_in": "r²SCAN", "relaxed_by": "our DFT code", "origin_choice": 2, "cell": {"a": 4.247}, "sites": [["Cu", "4b", 0, 0, 0], ["O", "2a", 0.25, 0.25, 0.25]], "starting_structure": "a measured one from the Crystallography Open Database"}, "defect_in_r²SCAN": {"supercell_vectors_Å": [[0.0, -4.247, -8.493], [-8.493, 0.0, 4.247], [-4.247, 8.493, 0.0]], "the_16_nearest_atoms_from_the_guest_by_charge_Å": {"0": [["O", -1.02, -1.05, -1.04], ["O", 1.05, 1.03, 1.04], ["Cu", -2.11, -0.06, -2.12], ["Cu", -2.11, -2.13, -0.06], ["Cu", 0.06, 2.12, 2.13], ["Cu", 2.13, 2.12, 0.05], ["Cu", 2.13, 0.04, 2.12], ["Cu", -0.04, -2.13, -2.13], ["Cu", -2.17, 2.19, 0.0], ["Cu", -2.18, 0.0, 2.19], ["Cu", 0.01, 2.19, -2.2], ["Cu", 2.2, -0.01, -2.19], ["Cu", 2.19, -2.2, 0.0], ["Cu", 0.01, -2.2, 2.19], ["O", -3.17, 1.08, 1.07], ["O", -1.06, -1.08, 3.17]]}}}, "notes": {"on all the methods": ["Charges from +2 to −2 were calculated, in a supercell of 54 atoms whose images lie 9.5 Å apart. There, at one mean-value k-point, away from Γ, VASP relaxed 17 defect structures with PBEsol, and then, with r²SCAN, the best at each charge that the defect held. A relaxation stops, often at its first step in the second functional, once it is predicted to gain under 4 meV more in the first or 8 meV in the second (16 after its first step), and that gain is counted. One that runs out of steps may have up to 50 meV left. The size correction (after Kumagai and Oba) uses a static permittivity of 9.2. Of the structures in PBEsol, 4 began from random distortions, at a charge of 0. Where PBEsol left other forms near the best there, the lowest few were relaxed in r²SCAN too. That stage found no clearly lower state that is counted.", "An electron that might trap itself beside it wasn't sought.", "Only the nearest neighbours are listed, so longer bonds may be left out.", "Every value leaves out spin–orbit coupling, which in r²SCAN narrows the host's gap by 0.09 eV (11%).", "The host was relaxed with its symmetry kept. On a coarser k-mesh that both codes took, VASP's gap with the supercell's PAW files differs from our DFT code's in HSE06 by +0.007 eV (+0.4%), and in DD-RSH-CAM by +0.018 eV (+0.8%).", "DD-RSH-CAM's share of exact exchange comes from the electronic permittivity in r²SCAN, and wasn't made self-consistent. Fitted to the screening in the random-phase approximation on r²SCAN's bands, its inverse range is 1.37 Å⁻¹.", "The search can still miss a lower structure. In 91 settled defects of a random sample, twelve further random starting structures at each charge that they held lowered the least energy at some Fermi level by over 0.1 eV in 11, in r²SCAN's first supercell. The median of those falls was 0.4 eV (17% of the gap), and the largest 1.9 eV. Counting unstable charges too, 27 of 424 states fell by over 0.1 eV. This record's values include no such further random structures.", "To scale any error here, 0.1 eV is 4.9% of this crystal's gap in HSE06. The tests and other runs of ours that the methods' notes cite mostly used earlier builds of the programs."], "on r²SCAN": ["Aligned by the mean electrostatic potential, HSE06's valence-band top lies 0.82 eV below r²SCAN's, and its conduction-band bottom 0.42 eV above r²SCAN's, whose gap is 0.79 eV with the supercell's settings. Unless it is said below, a deep level stays put while those edges move, so its depth changes by that edge's shift.", "With r²SCAN, VASP also relaxed the states that are stable or nearly so in a larger supercell, of 120 atoms whose images lie 12.7 Å apart, and corrected them likewise. That changed their energies by 0.00 eV at 0. The results include those changes, while the structures are the first cell's. Any other charge takes the change of the nearest one that was repeated. Counting from the valence-band top, the first cell alone gave no level in the gap.", "The defect is neutral at every Fermi level, with no level in the gap.", "At a charge of 0, it has 2 O at 1.80 Å, where Cu had 2 O at 1.84 Å.", "These energies put the crystal 34 meV per atom above its competing phases of other formulas, so it is taken as level with them, which narrows the chemical potentials' range or fixes them.", "O₂ is taken as no richer than at 1000 K and 1 bar, and all else is at 0 K.", "The chemical potentials rest on energies at 0 K in r²SCAN, by our DFT code, of the elements, the host and any competing phases, each relaxed within its symmetry and searched for lower magnetic states in small cells. Those phases were picked from lists of known and predicted crystals by earlier calculations and learned potentials' estimates, so one may have been missed. Unmeasured cells that seem to be only the host with a little of the guest weren't counted."], "on HSE06": ["Our DFT code then relaxed the perfect cell and one of the defect's structures in HSE06, on the same lattice. The perfect cell's atoms hardly moved. The valence-band top is the perfect cell's highest level, moved by HSE06's step from its k-point to the true top, and the gap of 2.0 eV is HSE06's by our DFT code.", "At each structure's end our DFT code searched for a lower electronic state, with the net spin free. The atoms were held in that search, so it can miss a state that is lower only once they have moved. For the states that count it found none more than 0.03 eV lower.", "With r²SCAN, VASP also relaxed the states that are stable or nearly so in a larger supercell, of 120 atoms whose images lie 12.7 Å apart, and corrected them likewise. That changed their energies by 0.00 eV at 0. HSE06 wasn't run in that cell, and its energies at those charges are given the same changes. Any other charge takes the change of the nearest one that was repeated.", "The defect is neutral at every Fermi level, with no level found in the gap. No positive state was found to be stable in the gap. No negative state was found to be stable in the gap.", "Counting from the valence-band top, the study from r²SCAN's energies, in the same gap, has no level in the gap.", "At a charge of 0, it has 2 O at 1.79 Å, where Cu had 2 O at 1.84 Å.", "The defect's own relaxation in HSE06 gained 0.03 eV at 0."], "on DD-RSH-CAM": ["Our DFT code then relaxed the perfect cell and one of the defect's structures in DD-RSH-CAM, on the same lattice. The perfect cell's atoms hardly moved. The valence-band top is the perfect cell's highest level, moved by DD-RSH-CAM's step from its k-point to the true top, and the gap of 2.3 eV is DD-RSH-CAM's by our DFT code. DD-RSH-CAM's share of exact exchange falls from 100% at short range to 12% at long range, which is the inverse of the crystal's electronic permittivity, and is half way between at 0.3 Å. In our tests DD-RSH-CAM gives Cu₂O its measured gap, but makes those of CuCl, CuBr and CuI 0.5 to 0.8 eV too wide.", "At each structure's end our DFT code searched for a lower electronic state, with the net spin held, since that search didn't finish in the perfect cell. The atoms were held in that search, so it can miss a state that is lower only once they have moved. For the states that count it found none more than 0.03 eV lower.", "With r²SCAN, VASP also relaxed the states that are stable or nearly so in a larger supercell, of 120 atoms whose images lie 12.7 Å apart, and corrected them likewise. That changed their energies by 0.00 eV at 0. DD-RSH-CAM wasn't run in that cell, and its energies at those charges are given the same changes. Any other charge takes the change of the nearest one that was repeated.", "The defect is neutral at every Fermi level, with no level found in the gap. No positive state was found to be stable in the gap. No negative state was found to be stable in the gap.", "Counting from the valence-band top, the study from r²SCAN's energies, in HSE06's gap of 2.0 eV, has no level in the gap.", "At a charge of 0, it has 2 O at 1.77 Å, where Cu had 2 O at 1.84 Å.", "The defect's own relaxation in DD-RSH-CAM gained 0.06 eV at 0."]}, "run_times": ["HSE06 single point, with a search for lower states, in our DFT code (54 atoms): 450 s on 8 vCPUs (AMD EPYC).", "HSE06 relaxation, with a search for lower states, in our DFT code, 2 runs (54 atoms): 210 to 610 s each on 8 vCPUs (AMD EPYC).", "HSE06 band edges of the host in our DFT code (6 atoms): 7 s on 16 vCPUs (AMD EPYC).", "DD-RSH-CAM single point, with a search for lower states, in our DFT code (54 atoms): 2,666 s on 8 vCPUs (AMD EPYC).", "DD-RSH-CAM relaxation, with a search for lower states, in our DFT code, 2 runs (54 atoms): 347 to 681 s each on 8 vCPUs (AMD EPYC, Intel Xeon).", "DD-RSH-CAM band edges of the host in our DFT code (6 atoms): 8 s on 16 vCPUs (AMD EPYC).", "HSE06 single point of a reference in our DFT code, 2 runs (1 atoms): 10 to 38 s each on 8 vCPUs (AMD EPYC).", "r²SCAN single point, with a search for lower states, in our DFT code, 2 runs (54 atoms): 72 to 116 s each on 8 vCPUs (Intel Xeon).", "r²SCAN single point of a reference in our DFT code, 2 runs (1 atoms): 3 to 4 s each on 8 vCPUs (AMD EPYC)."]}